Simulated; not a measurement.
{"formula": "CaAlSi", "space_group": "P6_3/mmc", "property": "plasma frequency and Fermi velocity", "method": {"name": "r²SCAN", "program": "The DFT code and BoltzTraP2 26.3.1", "known_error": "In our tests on 28 metals, its plasma frequencies missed the measured ones by 13% in the median and were mostly too high, most of all in the magnets Fe and FeSn, at 1.7 and 2.6 times the measured."}, "notes": ["BoltzTraP2 interpolated the bands from 480 irreducible k-points. The sums over the Fermi surface are at 300 K, without spin–orbit coupling. The plasma frequency is Drude's, unscreened. All electrons are taken to have one mean free path λ, which isn't calculated. Correlations that make electrons heavier are left out.", "The remaining notes are on the crystal's structure and ground state.", "A crystal with this formula and space group has been made, but this one began from another, predicted structure, and needn't have the same arrangement of atoms."], "structure": {"cell": {"a": 4.196, "c": 17.382}, "sites": [["Ca", "2a", 0, 0, 0], ["Ca", "2b", 0, 0, 0.25], ["Al", "4f", "1/3", "2/3", 0.1403], ["Si", "4f", "1/3", "2/3", 0.6161]], "relaxed_in": "r²SCAN", "starting_structure": "a calculated one from the Alexandria database"}, "values": {"plasma_frequency_eV": 3.03, "rms_fermi_velocity_1e5_m_per_s": 4.69, "resistivity_times_mean_free_path_1e-16_ohm_m2": 27.2, "lowest_plasma_frequency_eV": 2.37, "highest_plasma_frequency_eV": 3.31, "resistivity_times_mean_free_path_along_best_axis_1e-16_ohm_m2": 23.9, "resistivity_times_mean_free_path_along_worst_axis_1e-16_ohm_m2": 37.7}, "ground_state": {"method": "r²SCAN", "program": "dft", "energy_above_hull_meV_per_atom": 0, "magnetic_order": "none"}, "notes_on_the_results": {"notes": ["The plasma frequency is 3.31 eV in the ab plane and 2.37 along c, with a root mean square of 3.03. On their own k-mesh, these sums have 0.35 states per eV and atom at the Fermi level.", "The resistivity times λ is 23.9 × 10⁻¹⁶ Ω m² in the ab plane and 37.7 along c, with a harmonic mean of 27.2."]}, "run_times": {"this_property": ["r²SCAN single point with band energies (12 atoms, 300 k-points, bands at 32 k-points): 20 s on 4 vCPUs (Intel Xeon).", "r²SCAN single point with band energies, 6 runs (12 atoms, 300 k-points): from 9 s (bands at 208 k-points) to 28 s (bands at 320 k-points) on 16 vCPUs, summing to 1.8 min.", "BoltzTraP2, band interpolation and Boltzmann transport, 4 runs (12 atoms, 6 bands): from 3 s (32 irreducible k-points) to 7 s (480 irreducible k-points) on 4 vCPUs (AMD EPYC), summing to 20 s.", "Together these used 32 vCPU-minutes."]}}